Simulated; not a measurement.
{"formula": "VMn4Zn10", "space_group": "C2/m", "property": "altermagnetism and spin splitting", "method": {"name": "r²SCAN", "program": "dft", "known_error": "Its classing of a given order agreed with a second analysis for all 137 antiferromagnets in our tests, so it is as sure as the calculated order and structure."}, "notes": ["These values belong to the calculated collinear order, which may well not be the real one, and another order would have others.", "The remaining notes are on the crystal's structure and ground state.", "r²SCAN can give a metal moments that are too large, or that the real one lacks, and can choose the wrong order."], "caution": "The crystal's structure or ground state is in some doubt; see the notes after the results.", "structure": {"cell": {"a": 11.773, "b": 7.363, "c": 5.048, "beta": 101.77}, "sites": [["V", "2a", 0, 0, 0], ["Mn", "4i", 0.195, 0, 0.7984], ["Mn", "4i", 0.4002, 0, 0.5988], ["Zn", "4h", 0, 0.1692, 0.5], ["Zn", "8j", 0.0988, 0.3346, 0.9035], ["Zn", "8j", 0.201, 0.1671, 0.3009]], "relaxed_in": "r²SCAN", "starting_structure": "a calculated one from the Alexandria database"}, "values": {"is_altermagnet": false, "largest_spin_moment_within_a_sphere_μB": 3.86}, "ground_state": {"method": "r²SCAN", "program": "dft", "energy_above_hull_meV_per_atom": 20, "magnetic_order": "antiferromagnetic"}, "notes_on_the_results": {"notes": ["In the calculated order, spins are opposed in all of the Mn1–V pairs at 2.69 Å and in none of the Mn2–Mn2 pairs at 2.73 Å. An element's sites are numbered as they come in the structure. The real crystal's pattern can be another.", "It isn't an altermagnet, since a translation takes one spin's atoms to the other's, which makes the two spins' bands the same at every k-point. None of the orders that were searched is one.", "The remaining notes are on the crystal's structure and ground state.", "A non-collinear magnetic order, of which none was calculated, is likely to be lower."]}}